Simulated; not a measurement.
{"property": "adsorption energy", "adsorbate": "HI", "adsorbate_name": "hydrogen iodide", "adsorbate_formula": "HI", "surface": "bare TiN(100)", "series": ["Adsorption of the hydrogen halides on bare TiN(100), changing the halogen", "Adsorption of HI on the metals, nitrides and oxides that meet in selective deposition, changing the surface"], "definition": "The energy of the slab with one adsorbate, less those of the relaxed clean slab and the free adsorbate, so that a negative one means binding. It has no zero-point, thermal or spin–orbit term.", "method": "Plane-wave PAW DFT, with a dipole correction and Gaussian smearing of 0.2 eV, extrapolated to none. r²SCAN+rVV10 relaxed the slabs at a cutoff of 570 eV with a shifted 2×2 mesh, and their energies are single points with a Γ-centred 3×3 mesh. rev-vdW-DF2, vdW-DF2 and RPBE each relaxed the lowest structure and its references again, with no search of its own (so a looser form may be lower in it) and with the slab scaled to its own lattice, at 510 eV (570 for vdW-DF2). The free adsorbate is in a box, at Γ with 0.01 eV of smearing. The DFT code's cutoffs are the middle of a smooth edge, and its single points have its search for lower electronic states. The slab's runs have no spin.", "slab": "The slab was cut from the bulk crystal, with 4 atomic layers. The lowest 2 are held at the bulk's places. Its cell has 52 Ti and 52 N, and one adsorbate on one side, which is 0.86 per nm².", "search": "The learned potential PET-MAD with D3 and another learned potential proposed poses from 208 starts and 24 further moves. DFT took a few steps in 12 trials, and went on to relax 6. The search was for the whole molecule, and didn't look for its reactions, whose products may lie much lower. Starts were put in contact, so a barrier may lie between the gas and a structure here.", "known_errors": "Against 5 measured energies of small molecules on RuO₂, IrO₂ and TiN, r²SCAN+rVV10 failed our check. It missed them by 0.47 eV on average (41% of their mean), mostly binding too strongly. The other methods' errors in the energies were 31% in rev-vdW-DF2, 17% in vdW-DF2 and 36% in RPBE. None of those adsorbates had I. Against the RPA on its own structures, on Cu, Ru, Mo and TiN, r²SCAN+rVV10 bound molecules more strongly by 0.42 eV on average (44%, in 38 cases), and atoms and radicals by 0.45 eV (12%, in 17). rev-vdW-DF2 did so by 21% and 13%. In 70 random cases, two searches that were at least as thorough as this one differed by over 0.05 eV in five (by up to 1.2 eV, or about 50%), and in a sixth only one of them found a minimum with the molecule whole. So a lower structure is missed in a few per cent or more. In 25 cases, 1.3 to 2 times the area moved the energy by 0.02 eV on average (1%), and 0.19 at most. On ten metallic faces two more held layers moved CO's and O's energies by 0.06 eV on average (2%), and by 0.13 at most. ", "doubts": ["Some of these results are doubtful; see the notes after them."], "adsorption_energy_eV": {"r²SCAN+rVV10": -0.43, "rev-vdW-DF2": -0.37, "vdW-DF2": -0.31, "RPBE": -0.03}, "agreement": "The 4 functionals agree on the sign. They span 0.40 eV, or 93% of r²SCAN+rVV10's value.", "lower_product_from_another_start": {"about": "So in r²SCAN+rVV10 the whole adsorbate is at best metastable. The barrier to this wasn't calculated and may be high, and other products may lie lower.", "binding": "It is split into I (bonded to the surface's Ti) and H (bonded to the surface's Ti). Within the adsorbate 1 I–H bond opened.", "energy_from_the_same_zero_eV": {"r²SCAN+rVV10": -1.96, "rev-vdW-DF2": -1.53, "vdW-DF2": -1.75, "RPBE": -1.08}}, "in_r²SCAN+rVV10": {"geometry": {"about": "A bond here is a distance within 0.4 Å of the sum of two covalent radii, or 0.3 Å with H.", "binding": "Its I is bonded to 1 Ti of the surface.", "bonds_to_the_surface": {"adsorbate I to surface Ti (which had 5 N among its neighbours)": {"ang": [3.25], "bond_index_ICOBI": [0.14]}}, "height_of_its_lowest_I_over_the_outermost_N_and_Ti_ang": 2.98, "its_most_changed_bonds_free_and_adsorbed_ang": {"I–H": [[1.612, 1.637]]}, "largest_move_in_the_slab_but_for_H_ang": {"Ti": 0.02}, "shortest_distance_to_its_periodic_images_ang": 10.11}, "parts_of_the_energy_eV": {"straining_the_slab": 0.01, "straining_the_adsorbate": 0.01, "joining_the_two_in_those_shapes": -0.45}, "rVV10's_term_within_the_whole_eV": -0.21, "bader_charges_e": {"net_on_the_adsorbate's_atoms": -0.04, "at_its_closest_bonds_before_and_after": {"adsorbate I": [0.06, 0.05], "surface Ti (which had 5 N among its neighbours)": [1.84, 1.83]}}, "dipole_of_the_free_adsorbate_debye": 0.48, "work_function_clean_and_covered_eV": [2.78, 2.66], "d_band_centre_of_the_clean_site_from_the_fermi_level_eV": {"Ti": 0.83}, "vibrations": {"about": "Harmonic and unscaled. The slab is fixed but for atoms bonded to the adsorbate (unless 6.5 or more times as heavy as their partner), so some modes are partly the slab's. The zero-point change is with all of it fixed. The adsorbed list has only modes with over 12% of their kinetic energy on the adsorbate, so it may lack the I–Ti stretching against the surface, in which mostly the slab's lighter atom moves. Modes against the surface are rough, and those under 100 cm⁻¹ aren't listed.", "free_per_cm": [2319], "adsorbed_per_cm": [2135, 330, 293, 260, 245], "change_of_zero_point_energy_on_adsorption_eV": 0.03}, "other_relaxed_structures": [{"binding": "Its I is near enough to the surface's Ti for a long or partial bond.", "closest_bonds": ["adsorbate I to surface Ti (which had 5 N among its neighbours), 3.43 Å"], "energy_from_the_same_zero_eV": -0.43}], "structure": {"about": "In Å, from the slab's nearest atom, with z along the outward normal.", "cell_ang": [[10.77, 0.0, 0.0], [0.0, 10.77, 0.0], [0.0, 0.0, 23.0]], "adsorbate": ["I 0.94 0.20 2.90", "H 1.70 0.35 4.34"], "nearest_atoms_of_the_slab": ["N 0.00 0.00 0.00", "Ti 2.09 0.42 -0.13", "N 1.67 2.49 -0.01", "N 2.50 -1.66 -0.01", "Ti -0.41 2.08 -0.15", "Ti 0.42 -2.08 -0.15", "Ti -2.07 -0.41 -0.15", "N 4.15 0.83 0.00", "N -2.48 1.66 0.00", "N -1.65 -2.48 0.00"]}}, "as_the_other_functionals_relaxed_it": {"rev-vdW-DF2": {"lattice_longer_by_percent": 0.1, "bond_from_its_I_to_Ti_ang": 3.25}, "vdW-DF2": {"lattice_longer_by_percent": 2.5, "binding": "No atom of it is within bonding distance of the surface, and it has no ordinary hydrogen bond.", "distance_from_its_I_to_Ti_ang": 4.01}, "RPBE": {"lattice_longer_by_percent": 1.2, "binding": "No atom of it is within bonding distance of the surface, and it has no ordinary hydrogen bond.", "distance_from_its_I_to_Ti_ang": 4.76}}, "orbital_levels_from_the_vacuum_eV": {"about": "An empty level within 1.2 eV of the vacuum is left out.", "r²SCAN+rVV10": {"free_adsorbate": {"highest_filled": -7.08, "lowest_empty": -1.46}}}, "notes_on_the_results": {"doubts": ["In r²SCAN+rVV10, the DFT code gave the warning density_in_vacuum for the slab with the adsorbate.", "In rev-vdW-DF2, the DFT code gave the warning density_in_vacuum for the slab with the adsorbate.", "In vdW-DF2, the DFT code gave the warning density_in_vacuum for the slab with the adsorbate.", "In RPBE, the DFT code gave the warning density_in_vacuum for the slab with the adsorbate."]}, "runs_below": "They are those on the slab with its adsorbate, and any that ran out of memory. The references' had like inputs, and are left out with their warnings. The first steps were stopped after six on purpose, which the DFT code can call a failure.", "run_times": ["relaxations with a learned potential, and not DFT (106 atoms): 19 s on one shared H100.", "search for poses with the learned potential PET-MAD-S 1.6.0 and D3 (106 atoms): 320 s on 16 vCPUs (Intel Xeon).", "r²SCAN+rVV10 first steps from several poses in the DFT code, 4 runs (106 atoms): 345 to 711 s each on 8 vCPUs (AMD EPYC).", "r²SCAN+rVV10 relaxation, 4 runs (106 atoms): 82 to 256 s each on 8 vCPUs (AMD EPYC).", "r²SCAN+rVV10 forces at displaced structures, for vibrations, in the DFT code (106 atoms): 897 s on 8 vCPUs (AMD EPYC).", "run in the DFT code that needed more memory: 369 s on 8 vCPUs (AMD EPYC).", "r²SCAN+rVV10 single point (106 atoms): 247 s on 16 vCPUs (AMD EPYC).", "r²SCAN+rVV10 single point, 2 runs (106 atoms): 322 to 522 s each on 8 vCPUs (AMD EPYC, Intel Xeon).", "rev-vdW-DF2 relaxation, 2 runs (106 atoms): 88 to 97 s each on 8 vCPUs (AMD EPYC).", "rev-vdW-DF2 single point, 2 runs (106 atoms): 89 to 104 s each on 8 vCPUs (AMD EPYC).", "vdW-DF2 relaxation, 2 runs (106 atoms): 144 to 286 s each on 8 vCPUs (AMD EPYC).", "vdW-DF2 single point, 2 runs (106 atoms): 121 to 155 s each on 8 vCPUs (AMD EPYC).", "RPBE relaxation, 2 runs (106 atoms): 66 to 260 s each on 8 vCPUs (AMD EPYC).", "RPBE single point, 2 runs (106 atoms): 77 to 112 s each on 8 vCPUs (AMD EPYC)."]}